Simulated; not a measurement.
{"formula": "Cs2TeI6", "space_group": "Fm-3m", "property": "the gap and the moments in a hybrid functional", "method": {"name": "a hybrid functional, starting from the crystal as relaxed in r²SCAN+rVV10", "program": "dft", "settings": {"hybrid": "B3LYP"}, "run_in": "B3LYP", "as_run": ["The DFT code calculated the crystal as relaxed in r²SCAN+rVV10, with no atom moved, in B3LYP, which has 20% exact exchange at every range, with parameters fitted to molecules."], "in_general": "Bands and any moments are made self-consistent in the hybrid from the ground state's magnetic order, with atoms held and without spin–orbit coupling. The less a crystal screens, the more exact exchange it needs. In our tests against 125 nonmagnetic solids' measured gaps, HSE06 was mostly nearer where PBE0 gave under 5 eV, which averaged 0.5 too wide. PBE0 was nearer above. Beyond 6.5 eV both fell short. The DFT code gives the levels and the moments, and our own scripts find the band edges among them.", "caveats": ["Spin–orbit coupling, which is left out, may narrow this gap. In our tests on 207 iodides, pooled over methods from PBE and r²SCAN to hybrids and G₀W₀, it took 0.2 eV off the gap in the median, and up to 0.5."]}, "notes": ["The DFT code calculated the crystal as relaxed in r²SCAN+rVV10, with no atom moved, in B3LYP, which has 20% exact exchange at every range, with parameters fitted to molecules."], "values": {"band_gap_by_B3LYP_in_eV": 2.16}, "structure": {"cell": {"a": 11.683}, "sites": [["Cs", "8c", 0.25, 0.25, 0.25], ["Te", "4a", 0, 0, 0], ["I", "24e", 0.252, 0, 0]], "relaxed_in": "r²SCAN+rVV10", "starting_structure": "a calculated one from the Materials Project"}, "notes_on_the_results": {"notes": ["Band gap (B3LYP): 2.16 eV, indirect, from W to L. The least direct gap is 2.52 eV, at L. Spin–orbit coupling, which is left out, may narrow this gap. In our tests on 207 iodides, pooled over methods from PBE and r²SCAN to hybrids and G₀W₀, it took 0.2 eV off the gap in the median, and up to 0.5. r²SCAN+rVV10's own gap is 1.46 eV, from Γ to L, and its least direct gap is 1.80 eV."]}, "run_times": {"this_calculation": ["B3LYP single point with band energies (9 atoms, 4×4×4 k-mesh, bands at 1 k-point): 52 s on 16 vCPUs (Intel Xeon)."]}}